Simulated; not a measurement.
{"formula": "Hf6RhGa2", "space_group": "P-62m", "property": "orbital make-up of the electronic states", "method": {"name": "r²SCAN, with Löwdin's projections of the states", "program": "our DFT code", "known_error": "In our tests on 61 crystals, our DFT code and VASP agreed within 0.05 eV on a centre and 1 point on a share nine times in ten, but another choice of orbitals often changes a share by 10 to 60% of itself, and typically moves a centre by 0.1 eV, or by 0.3 for an early metal's d and 0.7 for a metal's p."}, "notes": ["Our DFT code projects the states on free atoms' orbitals, made orthogonal by Löwdin's method, and our own script averages over energy, so counts and shares are approximate.", "A shell's centre is the mean energy of the middle 80% of its filled states, over all its element's atoms, and its marks are the means around their 10% and 90% points. Its count includes its share of the bonds, so a formally empty shell has one too.", "Energies are from the Fermi level, and states are counted down to −12 eV, or −17 for Hf 5d, Ga 4s and Ga 4p. A shell may have gaps between its marks, so its centre is a mean and needn't be a level. Weight in a distant band can pull a mark far out, and the centre too.", "Densities of states are of both spins, and are converged to about 5%, except beside narrow peaks and in dips. Those at the Fermi level are averaged over about 0.1 eV, so beside a steep edge they take in its tail.", "The rest of the states lies in shells that aren't named, such as most elements' outer s, or in no orbital, as between the atoms. Most metals' empty p shells aren't projected on, so their neighbours' counts and shares take in part of that weight.", "These states are calculated without spin–orbit coupling, which would split Hf 5d."], "values": {"filled_shells": {"Hf 5d": {"electrons_per_atom": 3.0, "centre_eV": -1.73, "lower_mark_eV": -4.6, "upper_mark_eV": -0.3}, "Rh 4d": {"electrons_per_atom": 8.2, "centre_eV": -3.47, "lower_mark_eV": -4.3, "upper_mark_eV": -1.8}, "Ga 4s": {"electrons_per_atom": 1.1, "centre_eV": -6.55, "lower_mark_eV": -8.2, "upper_mark_eV": -3.0}, "Ga 4p": {"electrons_per_atom": 2.5, "centre_eV": -2.37, "lower_mark_eV": -5.3, "upper_mark_eV": -0.6}}, "states_at_the_fermi_level_per_eV_per_atom": 0.97, "mean_states_per_eV_per_atom_in_ranges_from_the_fermi_level": {"−1.5 to 0 eV": 0.95, "−0.3 to 0 eV": 1.04, "0 to 0.3 eV": 0.71, "0 to 1.5 eV": 0.59}, "shares_at_the_fermi_level_percent": {"Hf 5d": 75, "Ga 4p": 5, "Rh 4d": 5, "the rest": 15}, "states_at_the_fermi_level_per_eV_per_atom_of_its_element": {"Hf 5d": 1.09, "Rh 4d": 0.4, "Ga 4s": 0.017, "Ga 4p": 0.24}}, "structure": {"cell": {"a": 7.825, "c": 3.332}, "sites": [["Hf", "3f", 0.4016, 0, 0], ["Hf", "3g", 0.7385, 0, 0.5], ["Rh", "1a", 0, 0, 0], ["Ga", "2d", "1/3", "2/3", 0.5]], "relaxed_in": "r²SCAN", "starting_structure": "a calculated one from the Alexandria database"}, "ground_state": {"method": "r²SCAN", "program": "our DFT code", "energy_above_hull_meV_per_atom": 23, "magnetic_order": "none"}, "notes_on_the_results": {"notes": ["Within 1.5 eV of the Fermi level the density of states, per eV and atom and averaged over about 0.1 eV, is highest (1.52) at −0.50 eV. It stays above half of that from −0.72 to +0.13 eV. Within 1.5 eV of the Fermi level it is lowest (0.52) at +0.60 eV."]}, "run_times": {"this_property": ["Our DFT code, r²SCAN single point with density of states (9 atoms, 396 k-points, 2,000-point k-mesh for the density of states): 38 s on 16 vCPUs (AMD EPYC)."]}}